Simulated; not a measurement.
{"formula": "CaAgO2", "space_group": "Cmmm", "property": "optical response and colour of a metal", "method": {"name": "r²SCAN", "program": "dft", "known_error": "In our tests on 21 metals, its reflectance near 633 nm missed the measured one by 4 percentage points in the median, but by 19 to 28 in copper, TiN and AuAl₂, and in an earlier test by 38 in VN."}, "notes": ["The spectrum is that of independent particles, without local fields or spin–orbit coupling. The free electrons' damping isn't calculated, but taken as 0.1 eV. The transitions between bands are smeared by 0.1 eV, and their lifetimes, which would smooth peaks and dips, are left out.", "A reflectance is a flat surface's at normal incidence, and the colour is that of its mirror reflection in daylight. They and ε are means over polarisations. The film is free-standing and has that mean ε, and the sunlight is AM1.5G. The sphere is far smaller than the wavelength, and a value for a range is a mean over photon energy.", "r²SCAN puts the filled d bands of Ag too high, so any transitions from them begin too low, in a true metal by some tenths of an eV.", "The lowest plasmon is taken as the first energy at which ε₁ rises through zero with an ε₂ under 2, or under 5 if that zero is sharp. The strongest peak of energy loss can lie far higher."], "caution": "The crystal's structure or ground state is in some doubt; see the notes after the results.", "structure": {"cell": {"a": 6.707, "b": 9.529, "c": 3.302}, "sites": [["Ag", "2a", 0, 0, 0], ["Ag", "2b", 0.5, 0, 0], ["Ca", "4f", 0.25, 0.25, 0.5], ["O", "4h", 0.2082, 0, 0.5], ["O", "4i", 0, 0.2771, 0]], "relaxed_in": "r²SCAN", "starting_structure": "a calculated one from the Materials Project"}, "values": {"unscreened_plasma_energy_of_free_electrons_eV": 2.63, "least_unscreened_plasma_energy_over_polarisations_eV": 1.86, "polarisation_of_plasmon_and_onset": "along a", "lowest_plasmon_eV": 3.12, "interband_onset_eV": null, "width_of_clear_window_above_plasmon_eV": 0.0, "reflectance_percent": {"450 nm": 29, "550 nm": 37, "633 nm": 47, "650 nm": 49}, "permittivity_at_633_nm": {"ε1": -2.9, "ε2": 4.0}, "interband_ε2": {"0.5 eV": 27, "0.75 eV": 27, "1 eV": 15, "1.25 eV": 8.3, "1.5 eV": 8.7, "2 eV": 3.6, "3 eV": 1.3, "5 eV": 2.1}, "plasmonic_quality_−ε1/ε2_at_633_nm": 0.72, "colour_CIELAB": {"L*": 67, "a*": 5, "b*": 12, "C*": 13}, "sunlight_absorbed_by_an_opaque_piece_percent": 53, "daylight_through_a_10_nm_film_percent": 70, "width_of_hyperbolic_range_eV": 0.27, "absorption_of_a_small_sphere_in_water_um2_per_um3": {"400 to 700 nm": 42, "700 to 1350 nm": 13}, "mean_interband_ε2_from_800_to_2500_nm": 17}, "ground_state": {"method": "r²SCAN", "program": "dft", "energy_above_hull_meV_per_atom": 20, "magnetic_order": "none"}, "notes_on_the_results": {"notes": ["The free electrons' plasma energy is 2.63 eV (3.1 along a, 1.9 along b and 2.8 along c). The plasmon is given for light polarised along a, where the crystal conducts best. That polarisation's ε₁ first rises through zero at 2.02 eV, but with an ε₂ of 2.6 that is too damped to count as a plasmon. With such a loss a zero counts only if its width is under a fifth of its energy, and this one's width is 0.42 eV. The lowest zero that is sharp, or has little loss, is the plasmon at 3.12 eV. By axis, the lowest plasmons are: 3.12 eV (a zero at 2.02 eV is too damped) along a, 2.39 eV (a zero at 0.63 eV is too damped) along b and 3.12 eV (a zero at 0.41 eV is too damped) along c.", "Up to 8 eV, the mean ε₂ of the transitions between bands has a local peak of 31 at 0.6 eV. For light polarised along a, the ε₂ of the transitions between bands is already over 1 at 0.3 eV, the lowest energy that is looked at, so no onset is given. But it falls under 1 higher up. Counting only energies below 5 eV, it stays there longest from 3.73 eV, and that stretch ends at 4.16 eV. It is over 1 at the plasmon, so no clear window, in which it would stay under 1, opens there.", "At 633 nm, by axis, ε is −0.66 + 2.7i along a, −3.5 + 4.8i along b and −4.5 + 4.6i along c. Depending on the polarisation, it reflects 30% along a, 52% along b and 58% along c, a contrast of 29 points by the unrounded values.", "Between 0.5 and 5 eV, a small sphere of it in water absorbs with its most prominent peak at 2.68 eV, where its cross-section for each volume is 53 μm² per μm³ and ε is −2.0 + 2.0i for the polarisation that absorbs most. The sphere's plasmon needs ε₁ near −3.5 and a small ε₂.", "From 1.10 eV to 1.37 eV the crystal is hyperbolic: ε₁ is negative for one polarisation and positive for another, and in both larger in size than ε₂. The loss matters least at 1.24 eV, where ε is −13 + 7.4i along a, 11 + 5.9i along b and −16 + 13i along c. Its lower end is set by the negative ε₁, and just beyond it ε is −15 + 15i along a. Its upper end is set by the positive ε₁, and just beyond it ε is 11 + 12i along b.", "The remaining notes are on the crystal's structure and ground state.", "The crystal lies 20 meV per atom above another structure of this formula, one built by analogy with a form of SrAgO₂, in space group C2/m.", "By the formula's charges, there are holes on its Ag or its anions, which r²SCAN may spread too far. So the real crystal may have moments or a gap, as most other salts with such holes do in our calculations."]}, "run_times": {"this_property": ["r²SCAN single point with independent-particle optics (8 atoms, 600 k-points, 300-point k-mesh for the optics, 86 bands, k·p interpolation between the k-points): 49 s on 4 vCPUs (AMD EPYC)."]}}